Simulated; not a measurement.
{"formula": "Ra2BiI", "space_group": "R-3m", "property": "Bader charges", "method": {"name": "r²SCAN+rVV10, with Bader's analysis of the density", "program": "our DFT code", "known_error": "In our tests on over 100 crystals, our DFT code's and VASP's mean charges of an element differed by 0.01 e in the median, and by about 0.3 e at most, in perchlorates, where our DFT code's match a calculation with all the electrons."}, "notes": ["A Bader charge is not an oxidation state: in a salt it's usually smaller, and in an alloy it also counts how the atoms share the space.", "Our own script averages the atoms' charges, and gives any maximum of the density on a bond between two like atoms of a non-metal or metalloid to those atoms.", "The values leave out spin–orbit coupling.", "The remaining notes are on the crystal's structure and ground state.", "Nearly all the compounds of Ra from which the hull is built are copies of like elements' compounds, so a missing competing phase is likelier than usual.", "The ground state's two gaps alone don't show whether spin–orbit coupling has inverted the bands.", "Without spin–orbit coupling, the gap in r²SCAN+rVV10 of a compound of Pb, Bi or Po can be far wider than the real one, as it is in PbTe and Bi₂Te₃.", "With spin–orbit coupling a gap in r²SCAN+rVV10 is usually too narrow, unless the bands are inverted, so it needn't be nearer the real one than the gap without."], "values": {"mean_charges_e": {"Ra": 1.36, "Bi": -1.86, "I": -0.87}, "mean_basin_volumes_Å3": {"Ra": 37.4, "Bi": 65.6, "I": 60.6}}, "structure": {"cell": {"a": 5.262, "c": 25.153}, "sites": [["Ra", "6c", 0, 0, 0.2591], ["Bi", "3a", 0, 0, 0], ["I", "3b", 0, 0, 0.5]], "relaxed_in": "r²SCAN+rVV10", "starting_structure": "a guess, made by putting other elements into another crystal's structure, with its cell estimated from like compounds, by learned potentials and a fit to DFT's volumes"}, "ground_state": {"method": "r²SCAN+rVV10", "program": "our DFT code", "energy_above_hull_meV_per_atom": 0, "magnetic_order": "none"}, "run_times": {"this_property": ["Our DFT code, r²SCAN+rVV10 single point with Bader charges (4 atoms, 196 k-points): 23 s on 4 vCPUs (Intel Xeon)."]}}